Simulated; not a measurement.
{"formula": "MnFe3Co4", "space_group": "P4/mmm", "property": "electric field gradients and quadrupole couplings", "method": {"name": "r²SCAN", "program": "dft", "known_error": "In our tests on 74 crystals, none a known magnet or with a U, 83 quadrupole couplings lay typically 10% from the measured ones, but small ones can be far off, and in four salts with nearly degenerate d orbitals Fe's Mössbauer splittings were mostly 1.6 to 3 times too large."}, "notes": ["The gradients are for atoms at rest. Vzz is the tensor's principal value of largest size. A coupling is the size of eQVzz/h, for the isotope's tabulated quadrupole moment Q (Stone, IAEA, INDC(NDS)-0833, 2021). A site's number counts its element's sites in the structure's order.", "At Mn, Fe1, Fe2 and Fe3, a coarser mesh of k-points may change the gradient by up to a quarter, or by 0.04 × 10²¹ V/m² where it is small.", "The gradients are those of the magnetic state, whose order, uneven filling of the orbitals or slight distortion can give a site a gradient or an asymmetry that the structure's symmetry forbids. Where it makes a site's atoms differ, the largest is given. An NQR line leaves out the hyperfine field of that order, which would split it.", "The remaining notes are on the crystal's structure and ground state.", "r²SCAN can give a metal moments that are too large, or that the real one lacks, and can choose the wrong order."], "caution": "Some of these results are doubtful; see the notes after them.", "values": {"sites": {"Mn": {"Vzz_1e21_V_per_m2": -0.22, "asymmetry": 0.0, "isotope": "55Mn", "quadrupole_coupling_size_MHz": 1.77, "highest_NQR_line_MHz": 0.532}, "Fe1": {"Vzz_1e21_V_per_m2": -0.67, "asymmetry": 0.0}, "Fe2": {"Vzz_1e21_V_per_m2": 0.74, "asymmetry": 0.0}, "Fe3": {"Vzz_1e21_V_per_m2": 0.27, "asymmetry": 0.0}, "Co": {"Vzz_1e21_V_per_m2": 0.74, "asymmetry": 0.95, "Vzz_axis": "at right angles to c", "isotope": "59Co", "quadrupole_coupling_size_MHz": 7.51, "highest_NQR_line_MHz": 1.45}}}, "structure": {"cell": {"a": 4.022, "c": 5.69}, "sites": [["Mn", "1a", 0, 0, 0], ["Fe", "1b", 0, 0, 0.5], ["Fe", "1c", 0.5, 0.5, 0], ["Fe", "1d", 0.5, 0.5, 0.5], ["Co", "4i", 0, 0.5, 0.2547]], "relaxed_in": "r²SCAN", "starting_structure": "a calculated one from the Alexandria database"}, "ground_state": {"method": "r²SCAN", "program": "dft", "energy_above_hull_meV_per_atom": 0, "magnetic_order": "ferromagnetic"}, "notes_on_the_results": {"notes": ["By Löwdin's projections, Co's d orbitals hold 7.81 electrons, and dxy + dx²−y² − (dxz + dyz)/2 − dz² is +0.03, with z along the axis of Vzz. These counts move charge from anions to cations, so they compare only between sites with like neighbours, and to about 0.03 electron. A positive imbalance makes Vzz more positive, but uneven p orbitals, which aren't counted, often outweigh it.", "Where the asymmetry is near 1, Vzz's sign and axis say little."]}, "run_times": {"this_property": ["r²SCAN single point with electric field gradients, 2 runs (8 atoms, spin-polarised): 40 s (1,936 k-points) and 86 s (4,000 k-points) on 16 vCPUs (AMD EPYC).", "r²SCAN single point (8 atoms, 864 k-points, spin-polarised): 86 s on 4 vCPUs (AMD EPYC).", "Together these used 39 vCPU-minutes."]}}